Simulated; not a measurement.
{"formula": "ZnSnTeO6", "space_group": "P-31c", "property": "orbital make-up of the electronic states", "method": {"name": "r²SCAN, with Löwdin's projections of the states", "program": "our DFT code", "known_error": "In our tests on 61 crystals, our DFT code and VASP agreed within 0.05 eV on a centre and 1 point on a share nine times in ten, but another choice of orbitals often changes a share by 10 to 60% of itself, and typically moves a centre by 0.1 eV, or by 0.3 for an early metal's d and 0.7 for a metal's p."}, "notes": ["Our DFT code projects the states on free atoms' orbitals, made orthogonal by Löwdin's method, and our own script averages over energy, so counts and shares are approximate.", "A shell's centre is the mean energy of the middle 80% of its filled states, over all its element's atoms, and its marks are the means around their 10% and 90% points. Its count includes its share of the bonds, so a formally empty shell has one too.", "What a shell has below the lowest energy that is counted, as in the 2s bands of N, O and F, is left out, so its count can be short.", "In our tests against measurement (in arXiv:1505.05245 and arXiv:2007.11150), r²SCAN put the d states of Zn and Cd 1.6 to 3.2 eV too high.", "Energies are from the valence-band top, and states are counted down to −12 eV, or −17 for Zn 3d, Sn 5s and Te 5s. A shell may have gaps between its marks, so its centre is a mean and needn't be a level. Weight in a distant band can pull a mark far out, and the centre too.", "The shares of the highest filled and the lowest empty state are means over any states that are degenerate with them. Those within 0.3 eV can differ, since a flatter band nearby can outweigh that state.", "These states are calculated without spin–orbit coupling, which would split Sn 5p and Te 5p.", "The remaining notes are on the crystal's structure and ground state.", "The gap of an oxide of Zn, Cd, In or tetravalent Sn in r²SCAN is often half the real one."], "caution": "Some of these results are doubtful; see the notes after them.", "values": {"filled_shells": {"Zn 3d": {"electrons_per_atom": 10.0, "centre_eV": -4.03, "lower_mark_eV": -4.9, "upper_mark_eV": -2.4}, "Sn 5s": {"electrons_per_atom": 0.6, "centre_eV": -6.37, "lower_mark_eV": -8.5, "upper_mark_eV": -4.8}, "Sn 5p": {"electrons_per_atom": 0.9, "centre_eV": -3.88, "lower_mark_eV": -5.8, "upper_mark_eV": -2.0}, "Te 5s": {"electrons_per_atom": 0.7, "centre_eV": -9.44, "lower_mark_eV": -9.8, "upper_mark_eV": -8.2}, "Te 5p": {"electrons_per_atom": 1.2, "centre_eV": -5.2, "lower_mark_eV": -6.0, "upper_mark_eV": -3.1}, "O 2p": {"electrons_per_atom": 5.0, "centre_eV": -2.45, "lower_mark_eV": -5.9, "upper_mark_eV": -0.4}}, "shares_within_0.3_eV_of_the_valence_band_top_percent": {"O 2p": 97, "Zn 3d": 2, "the rest": 1}, "shares_within_0.3_eV_of_the_conduction_band_bottom_percent": {"O 2p": 19, "Te 5s": 17, "Sn 5s": 15, "the rest": 48}, "shares_of_the_highest_filled_state_percent": {"O 2p": 97, "Zn 3d": 2, "the rest": 1}, "shares_of_the_lowest_empty_state_percent": {"Te 5s": 18, "Sn 5s": 16, "O 2p": 14, "the rest": 52}}, "structure": {"cell": {"a": 5.208, "c": 8.935}, "sites": [["Zn", "2b", 0, 0, 0], ["Sn", "2c", "1/3", "2/3", 0.25], ["Te", "2d", "2/3", "1/3", 0.25], ["O", "12i", 0.019, 0.3602, 0.631]], "relaxed_in": "r²SCAN", "starting_structure": "a guess, made by putting other elements into a known structure and scaling its cell"}, "ground_state": {"method": "r²SCAN", "program": "our DFT code", "energy_above_hull_meV_per_atom": 72, "magnetic_order": "none"}, "notes_on_the_results": {"notes": ["The rest of the states lies in shells that aren't named, such as most elements' outer s, or in no orbital, as between the atoms. At the conduction-band bottom it is so large that the named shells are a poor description. Most metals' empty p shells aren't projected on, so their neighbours' counts and shares take in part of that weight.", "The remaining notes are on the crystal's structure and ground state.", "The crystal lies 72 meV per atom above another structure of this formula, one built by analogy with a form of MnSnTeO₆, in space group P321."]}, "run_times": {"this_property": ["Our DFT code, r²SCAN single point with density of states (18 atoms, 108 k-points, 1,008-point k-mesh for the density of states): 15 s on 16 vCPUs (AMD EPYC)."]}}